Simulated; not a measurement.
{"formula": "RbBrCl2", "space_group": "R-3m", "property": "band gap under pressure", "method": {"name": "r²SCAN+rVV10, from cells of slightly less and more volume with the shape and atoms relaxed, at 0 K", "program": "dft", "known_error": "In our tests of r²SCAN on nine mostly stiff crystals without moments, the gap's dE/d ln V was on average 1.0 eV from the measured one and its dE/dP 7 meV per GPa, though a soft crystal's error per GPa can be many times that."}, "notes": ["The remaining notes are on the crystal's structure and ground state.", "The gap of a halide in r²SCAN+rVV10 is typically 25 to 35% too narrow, by our tests."], "caution": "Some of these results are doubtful; see the notes after them.", "values": {"gap_slope_with_pressure_meV_per_GPa": -42.5, "gap_slope_with_log_volume_eV": 0.73, "least_direct_gap_slope_with_log_volume_eV": 0.3, "hydrostatic_bulk_modulus_GPa": 17.1}, "structure": {"cell": {"a": 5.932, "c": 11.512}, "sites": [["Rb", "3a", 0, 0, 0], ["Br", "3b", 0, 0, 0.5], ["Cl", "6c", 0, 0, 0.2913]], "relaxed_in": "r²SCAN+rVV10", "starting_structure": "a calculated one from the Alexandria database"}, "ground_state": {"method": "r²SCAN+rVV10", "program": "dft", "energy_above_hull_meV_per_atom": 0, "band_gap_eV": 2.53, "magnetic_order": "none"}, "notes_on_the_results": {"notes": ["With 2% less and more volume (steps of 0.02 in ln V), and the shape and atoms relaxed, the pressure changes by +0.36 and −0.33 GPa, which is a bulk modulus of 17.1 GPa. Each 1% of volume changes a by 0.37% and c by 0.25%.", "The r²SCAN+rVV10 gap changes by −16 meV when squeezed and by +13 meV when stretched, so dE/d ln V is 0.73 eV and dE/dP is −42.5 meV per GPa.", "The least direct gap changes by −7 meV when squeezed and by +4 meV when stretched, so its dE/d ln V is 0.30 eV and its dE/dP is −17.4 meV per GPa.", "A slope of under 1 eV in the volume is within the method's error, so even its sign is unsure."]}, "run_times": {"this_property": ["r²SCAN+rVV10 relaxation in a fixed cell, 5 runs (4 atoms, 7×7×7 k-mesh): from 8 s (1 step) to 14 s (2 steps) on 4 vCPUs (Intel Xeon), summing to 56 s.", "r²SCAN+rVV10 single point with band energies, 3 runs (4 atoms, 80 k-points, bands at 46 k-points): 7 to 9 s each on 4 vCPUs (Intel Xeon), summing to 25 s.", "Together these used 5.4 vCPU-minutes."]}}